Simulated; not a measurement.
{"formula": "ZrAuZn4", "space_group": "P6/mmm", "property": "surface energy and work function", "of": {"face": "(1 0 -1 0)", "termination": "2 Zn, with ZrAu at 1.24 Å beneath it as cut"}, "method": {"name": "r²SCAN on a slab", "program": "dft", "known_error": "In our r²SCAN tests, work functions were 0.2 eV too low on average and up to 0.7 (37 faces of 16 crystals), and five elements' mean surface energies within 21% of measurement; compounds' are untested."}, "notes": ["The surface stress is rough: in our test on one face of a metal, it went from 0.8 to 1.9 N/m with the mesh and the thickness.", "The cut breaks 15.5 Au–Zn (2.88 Å), 15.5 Zn–Zn (2.48 Å) and 15.5 Zr–Zn (2.92 Å) bonds per nm², for the two new faces together.", "The slab is bare and stoichiometric. A learned potential (PET-OMat) chose its cut and starting positions, from which r²SCAN relaxed it. A reconstruction may have been missed, and no other thickness was tried.", "The values leave out spin–orbit coupling."], "structure": {"cell": {"a": 4.291, "c": 6.012}, "sites": [["Zr", "1a", 0, 0, 0], ["Au", "1b", 0, 0, 0.5], ["Zn", "4h", "1/3", "2/3", 0.2559]], "relaxed_in": "r²SCAN", "starting_structure": "a calculated one from the Alexandria database", "slab": {"atoms": 24, "thickness_A": 14.9, "surface_cell": {"a": 4.29, "b": 6.01, "gamma": 90.0}}}, "values": {"surface_energy_J_per_m2": 1.42, "work_function_eV": 4.23, "tensile_surface_stress_averaged_over_directions_N_per_m": 3.1, "outer_atoms_move_out_from_slab_middle_A": {"Zn": -0.02}}, "ground_state": {"method": "r²SCAN", "program": "dft", "energy_above_hull_meV_per_atom": 13, "magnetic_order": "none"}, "run_times": {"this_property": ["The learned potential PET-OMat, first guess at the structure, which DFT may not use (6 atoms): 6 s on 4 vCPUs (AMD EPYC).", "The learned potential PET-OMat, screening and relaxations of candidate slabs, 3 runs (at most 112 atoms): from 37 s (1 face) to 4.3 min (13 faces) on 16 vCPUs (AMD EPYC), summing to 5.8 min.", "r²SCAN relaxation in a fixed cell, 3 runs (cell with vacuum): from 54 s (18 atoms, 81 k-points, 5 steps) to 2.5 min (30 atoms, 36 k-points, 6 steps) on 4 vCPUs, summing to 5.1 min.", "r²SCAN relaxation in a fixed cell (24 atoms, 54 k-points, cell with vacuum, 5 steps): 35 s on 16 vCPUs (Intel Xeon).", "r²SCAN single point, 7 runs: from 9 s (6 atoms, 1,859 k-points) to 16 min (36 atoms, 104 k-points, cell with vacuum) on 4 vCPUs, summing to 25 min.", "r²SCAN single point (24 atoms, 117 k-points, cell with vacuum): 29 s on 16 vCPUs (Intel Xeon).", "Together these used 3.8 vCPU-hours.", "These runs were for 4 cuts of its faces together."]}}